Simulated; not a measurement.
{"formula": "LiFeV(PO4)2(OH)2", "space_group": "P1", "property": "refractive index and optical absorption", "method": {"name": "r²SCAN+U by independent particles, moved to HSE06's gap, without excitons, local fields, phonons or spin–orbit coupling", "program": "dft", "known_error": "We have no test on magnets, and in our tests on 54 other crystals with direct gaps over 1.2 eV, it missed the refractive index measured below the gap by 3% on average."}, "notes": ["The onsets share the error of HSE06's gap. In our tests on 44 magnetic insulators of 3d metals, HSE06 missed the measured gap, mostly an edge of absorption, by 0.7 eV on average, and was usually too wide.", "The remaining notes are on the crystal's structure and ground state.", "In our tests on oxides, the gap in r²SCAN with a U missed measured ones by 0.5 eV on average, and was about as often too wide as too narrow.", "r²SCAN+U can choose the wrong magnetic order, or give one to a crystal that really has none."], "caution": "Some of these results are doubtful; see the notes after them.", "structure": {"cell": {"a": 5.245, "b": 5.235, "c": 7.312, "alpha": 105.99, "beta": 109.13, "gamma": 98.63}, "sites": [["Li", "1a", -0.0304, -0.0148, -0.0141], ["Fe", "1a", 0.7885, 0.4079, 0.8561], ["V", "1a", 0.7977, 0.4238, 0.3663], ["H", "1a", 0.1348, 0.445, 0.1982], ["H", "1a", 0.4742, 0.4704, 0.5434], ["P", "1a", 0.1279, 0.077, 0.6286], ["P", "1a", 0.469, 0.7639, 0.0964], ["O", "1a", 0.0438, 0.7752, 0.4791], ["O", "1a", 0.0911, 0.2699, 0.5009], ["O", "1a", 0.1609, 0.6942, 0.9545], ["O", "1a", 0.4324, 0.1484, 0.7722], ["O", "1a", 0.4971, 0.577, 0.2289], ["O", "1a", 0.5478, 0.07, 0.2347], ["O", "1a", 0.6734, 0.4821, 0.5884], ["O", "1a", 0.662, 0.7313, 0.9791], ["O", "1a", 0.9429, 0.102, 0.7531], ["O", "1a", 0.9348, 0.3501, 0.1358]], "relaxed_in": "r²SCAN+U (U = 2.5 eV on Fe and 1 eV on V)", "starting_structure": "a calculated one from the Materials Project"}, "values": {"refractive_index_at_long_wavelengths": 1.84, "electronic_permittivity": 3.4, "refractive_index_at_589_nm": 1.9, "refractive_index_at_589_nm_by_polarisation": {"at 18° from c": 1.85, "at 18° from a": 1.86, "at 39° from b": 1.99}, "birefringence_at_long_wavelengths": 0.118, "birefringence_at_589_nm": 0.147, "abbe_number": 19, "onset_of_direct_absorption_at_1_per_μm_eV": 3.37, "onset_above_band_gap_eV": 0.3, "onset_of_direct_absorption_at_10_per_μm_eV": 4.03, "direct_absorption_at_589_nm_per_μm": 0, "efficiency_of_an_ideal_solar_cell_0.5_μm_thick_by_direct_absorption_percent": 1.4}, "ground_state": {"method": "r²SCAN+U", "program": "dft", "energy_above_hull_meV_per_atom": 14, "magnetic_order": "antiferromagnetic"}, "notes_on_the_results": {"notes": ["Every transition is moved up by 1.59 eV, which makes the least direct gap 3.16 eV, as in HSE06. The band gap in HSE06 is 3.08 eV, and without phonons nothing is absorbed between the two.", "The transition across r²SCAN+U's least direct gap is forbidden or nearly so: its Kane energy 2|p|²/m is under 0.01 eV. No transition at that point up to 3.0 eV higher has a mean Kane energy of 1 eV.", "Some polarisation reaches 1 per μm at 3.34 eV, and at 3.96 eV all of them do, a spread of 0.62 eV. The first polarisation lies at 27° from b and the last at 34° from c, 73° apart. In between, the strongest absorption falls back to 0.20 per μm, at 3.59 eV.", "Up to 10 eV, the mean ε₂, smoothed by 0.1 eV, has peaks of 3.6 at 5.2 eV, 2.3 at 6.1 eV and 2.2 at 7.3 eV.", "Sunlight (AM1.5G) offers 1.5 mA/cm² above the band gap of 3.08 eV, of which a film 500 nm thick on a mirror, with no reflection at its front, absorbs 0.6 by direct transitions. With only the radiative loss of a perfect absorber with that gap, a film's efficiency would be 1.4%. That is as uncertain as the absorption near the edge.", "The shift exceeds the gap that it corrects, so the strength of the absorption near the edge is uncertain. Where that absorption is strong, the index is uncertain too, even at long wavelengths. In a magnet one shift for all transitions is crude, and those within an ion's own shell, which colour many such crystals, are missing."]}, "run_times": {"this_property": ["HSE06 single point with band energies (34 atoms, 24 k-points, bands at 5 k-points, spin-polarised): 4.6 min on 16 vCPUs (Intel Xeon).", "r²SCAN+U single point with independent-particle optics (34 atoms, 140 k-points, 209 bands, k·p interpolation between the k-points, spin-polarised): 3.0 min on 16 vCPUs (AMD EPYC).", "r²SCAN+U single point with independent-particle optics (34 atoms, 140 k-points, 1 k-point for the optics, 65 empty bands, spin-polarised): 4.5 min on 16 vCPUs (Intel Xeon).", "Together these used 3.2 vCPU-hours."]}}